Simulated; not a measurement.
{"material": "amorphous SiO₂/largely crystalline HfO₂ with an oxide layer of 50% Mo and 50% P", "family": "dipole layers between amorphous silica and largely crystalline hafnia", "design": {"dopant": "Mo", "codopant": "P", "share": 50}, "added_cations_1e14_per_cm2": {"Mo": 3.63, "P": 3.63}, "method": "Learned potentials made this structure. NEP89 quenched the two films, and PET-MAD relaxed them, and then, with every mass set to 25 u, melted the middle of the stack at 5000 K, held it at 3200 K for 4.5 ps, cooled it to 1400 K in 9 ps and then to 100 K, and relaxed it. r²SCAN at 500 eV (PAW, Γ point, dipole correction) then relaxed it for up to 12 steps, towards 0.12 eV/Å. Atoms tagged 0 stayed where the potentials put them, and those tagged 2 moved as one body. The undoped stacks' and crystalline oxides' values were calculated beforehand in the DFT code, with the same PAW files. A threshold shift is the vacuum step of a blank, which is the same stack with a layer of HfO₂, less this stack's. In trials with P alone, no chain of bonds joined the silica to the hafnia in 3 of 16 cells. The shift of such a cell is that of two separate faces with the oxide between them, and not of a bonded gate stack.", "check_against_measurements": "This method missed its check: for six elements, differences between mean shifts were 0.32 V off, where 0.25 was allowed and predicting no change gives 0.44. That supports a large change's direction, and not its size. The other quantities are unchecked. No measured shift was compared for Mo. No measured shift was compared for P.", "limits": "There is no silicon channel, gate metal or fixed charge, and the layer was put at the interface by hand. The potentials have no explicit long-range electrostatics. PET-MAD's energies favour large dipoles more than r²SCAN's do, so it probably exaggerates differences between layers. The slab's free faces can set its gap. The melt's height is fixed by an assumed volume for each oxide, which the added thickness mostly repeats.", "note": "This is one small glass. Its step scatters from glass to glass by 0.6 to 1.2 V, depending on the layer, so only the mean of many is a prediction. A state's shares are as the DFT code divides it among the atoms, and another division would give other shares.", "zero_of_the_shifts": "The blank only adds HfO₂ to HfO₂, which should shift nothing, yet its vacuum step lies 0.26 ± 0.05 V from that of the stack with no layer, for an unknown cause. So the zero of these shifts is unsure by about that much, and those from the blank were mostly more negative than the measured ones.", "threshold_shift_of_all_cells_V": {"mean": -0.335, "standard_error": 0.084, "cells": 124, "mean_from_the_stack_with_no_layer": -0.061}, "r2SCAN": {"vacuum_step_hafnia_less_silica_eV": -0.755, "slab_gap_eV": 1.971, "highest_filled_state_shares": {"O": 0.96, "Si": 0.0, "Hf": 0.04, "P": 0.0, "Mo": 0.0}, "lowest_empty_state_shares": {"O": 0.37, "Si": 0.0, "Hf": 0.05, "P": 0.0, "Mo": 0.58}, "threshold_shift_V": -0.935, "largest_force_left_eV_per_angstrom": 0.489, "dopants": {"Mo": {"effective_coordination_number": 4.15, "oxygen_bond_angstrom": 1.787, "share_of_its_oxygens_on_Si": 0.06, "share_of_its_oxygens_on_Hf": 0.47}, "P": {"effective_coordination_number": 3.88, "oxygen_bond_angstrom": 1.533, "share_of_its_oxygens_on_Si": 0.27, "share_of_its_oxygens_on_Hf": 0.4}}, "Si_O_Si_bridges": 45, "oxygens_on_one_Si": 6, "O_O_bonds": 0}, "structure_from_the_learned_potentials": {"cell_angstrom": [10.5, 10.5, 31.0], "elements": "O O O O O O O O O Si O O Si Si O Si Si Si O O O O O O O Si O O O O O Si O O O O O O O O O O Si Si Si O Si O O O Si O O O Si Si O O Si Si Si O Si O Si Si O O Si O Si Si O Hf O O O O O O O Hf Hf O O O Hf Hf O Hf O O O Hf Hf O Hf O O O Hf O O O O O O Hf O O O O Hf O O Hf O Hf Hf O O O O Hf O Hf O O O O O Hf O Hf Hf O Hf Hf O Hf O Hf O O O O O P O Mo O O O O O O O O O O O Mo O O Mo P O P O O O O P Mo", "tags": "100100010010101110101101110110001101111000110010000000101110111110110000222121121221112121122211111112121211212221111122122112111222221221222122111111111111111111111111111111", "positions_angstrom": [[0.97, 0.654, 10.453], [7.977, 2.748, 7.114], [0.426, 9.484, 7.697], [3.24, 1.482, 10.737], [2.584, 2.646, 5.987], [4.185, 0.449, 6.448], [9.515, 9.741, 5.51], [1.88, 5.544, 10.298], [2.039, 4.202, 8.013], [7.746, 1.691, 8.31], [10.142, 10.325, 12.459], [6.371, 1.012, 7.853], [2.388, 0.636, 9.67], [0.568, 9.525, 6.07], [2.012, 0.579, 13.072], [5.203, 4.675, 9.643], [2.535, 5.205, 11.775], [9.56, 9.828, 8.484], [5.564, 10.465, 10.536], [1.297, 8.131, 5.573], [8.238, 6.171, 10.483], [3.078, 9.674, 9.741], [8.597, 4.931, 5.873], [8.561, 8.29, 12.105], [7.396, 1.998, 9.87], [0.846, 3.51, 13.437], [0.085, 3.268, 6.485], [8.635, 5.951, 13.12], [5.427, 5.281, 11.112], [8.351, 9.051, 7.729], [9.152, 0.88, 8.314], [5.559, 10.349, 7.106], [3.367, 3.796, 11.85], [10.144, 3.913, 14.438], [2.138, 6.81, 7.748], [0.366, 2.454, 12.307], [9.437, 9.443, 10.035], [5.62, 2.15, 11.83], [1.33, 4.917, 12.819], [9.245, 4.48, 8.457], [2.243, 1.184, 8.139], [7.773, 6.522, 7.824], [7.928, 6.828, 11.958], [4.98, 6.737, 11.644], [9.147, 3.828, 6.948], [1.614, 5.299, 5.69], [4.244, 2.65, 11.118], [8.038, 7.598, 5.487], [1.598, 0.23, 5.737], [6.657, 4.666, 9.084], [1.607, 3.85, 6.495], [4.051, 5.562, 9.007], [10.165, 6.702, 6.853], [6.602, 9.758, 5.966], [6.592, 1.124, 11.005], [1.216, 6.734, 6.413], [2.301, 8.236, 15.79], [4.934, 5.623, 14.452], [4.666, 9.333, 9.84], [2.69, 1.112, 6.57], [8.556, 6.098, 14.732], [3.476, 6.463, 12.223], [8.94, 9.736, 11.558], [4.848, 7.905, 10.541], [0.757, 0.897, 12.052], [8.066, 5.465, 9.004], [4.675, 3.17, 9.644], [7.753, 0.311, 11.767], [8.619, 6.443, 6.451], [5.19, 9.317, 8.338], [2.451, 5.576, 8.761], [8.099, 9.102, 6.117], [5.648, 3.972, 23.696], [4.178, 7.472, 25.083], [2.883, 2.225, 25.458], [1.179, 5.644, 21.905], [5.325, 9.222, 25.508], [1.368, 4.031, 20.024], [6.46, 3.803, 19.916], [8.178, 3.973, 23.506], [5.207, 8.599, 18.985], [6.765, 5.722, 23.986], [1.514, 2.225, 23.983], [3.783, 2.381, 21.2], [6.288, 2.192, 21.88], [5.552, 3.399, 17.234], [1.515, 9.224, 23.981], [9.626, 7.648, 20.881], [0.076, 2.222, 25.51], [4.957, 0.639, 21.48], [7.405, 7.618, 20.494], [2.884, 9.227, 25.455], [2.882, 5.728, 25.457], [4.178, 0.472, 25.086], [10.432, 4.028, 21.453], [9.062, 2.414, 21.41], [5.014, 3.983, 21.353], [6.04, 0.654, 19.776], [3.306, 6.873, 18.628], [6.482, 5.618, 21.841], [5.46, 7.344, 21.419], [2.928, 7.474, 23.498], [1.035, 2.187, 21.843], [5.323, 5.721, 25.508], [3.858, 4.354, 19.507], [8.133, 5.725, 25.462], [5.873, 9.292, 21.848], [7.557, 2.06, 20.078], [0.398, 3.974, 23.696], [3.52, 8.13, 20.865], [0.399, 7.474, 23.695], [0.077, 9.224, 25.508], [9.429, 7.473, 25.088], [8.418, 0.207, 20.357], [2.208, 9.448, 18.272], [7.579, 5.499, 19.718], [9.265, 8.456, 19.096], [8.866, 7.844, 17.157], [4.177, 3.971, 25.086], [8.178, 0.474, 23.504], [9.585, 9.152, 22.038], [8.134, 2.226, 25.463], [8.18, 7.472, 23.504], [2.037, 1.924, 19.931], [1.534, 9.357, 21.915], [6.766, 2.224, 23.988], [8.125, 6.212, 18.018], [0.378, 2.219, 18.476], [9.181, 5.642, 20.994], [2.928, 0.474, 23.5], [5.65, 0.474, 23.696], [9.431, 0.472, 25.087], [0.4, 0.474, 23.692], [1.513, 5.725, 23.982], [2.43, 5.784, 20.289], [5.325, 2.223, 25.513], [6.766, 9.223, 23.986], [7.229, 9.383, 19.337], [5.652, 7.473, 23.695], [9.428, 3.973, 25.09], [8.134, 9.226, 25.461], [9.991, 0.546, 21.622], [2.926, 3.974, 23.502], [0.075, 5.724, 25.511], [8.012, 4.619, 15.261], [5.162, 6.993, 17.007], [1.966, 2.735, 14.343], [4.772, 7.224, 18.471], [3.041, 4.479, 16.702], [1.613, 9.536, 16.584], [4.73, 8.349, 14.344], [9.629, 3.521, 16.771], [5.582, 6.277, 19.4], [3.122, 1.974, 18.224], [9.71, 6.74, 15.607], [0.811, 0.247, 20.072], [3.98, 5.756, 21.566], [9.069, 3.822, 19.238], [8.432, 2.069, 14.987], [3.312, 0.145, 20.338], [7.349, 7.171, 15.148], [3.955, 3.555, 17.789], [1.08, 7.518, 20.03], [4.07, 1.29, 14.428], [2.169, 9.142, 20.305], [2.624, 1.301, 14.338], [1.891, 0.607, 15.578], [8.955, 3.377, 15.315], [6.36, 7.077, 12.452], [10.387, 9.257, 16.652], [8.37, 1.79, 18.154], [7.405, 9.116, 17.416], [9.53, 2.783, 18.15], [5.47, 7.059, 15.132]]}, "structure_after_r2SCAN": {"cell_angstrom": [10.5, 10.5, 31.0], "elements": "O O O O O O O O O Si O O Si Si O Si Si Si O O O O O O O Si O O O O O Si O O O O O O O O O O Si Si Si O Si O O O Si O O O Si Si O O Si Si Si O Si O Si Si O O Si O Si Si O Hf O O O O O O O Hf Hf O O O Hf Hf O Hf O O O Hf Hf O Hf O O O Hf O O O O O O Hf O O O O Hf O O Hf O Hf Hf O O O O Hf O Hf O O O O O Hf O Hf Hf O Hf Hf O Hf O Hf O O O O O P O Mo O O O O O O O O O O O Mo O O Mo P O P O O O O P Mo", "tags": "100100010010101110101101110110001101111000110010000000101110111110110000222121121221112121122211111112121211212221111122122112111222221221222122111111111111111111111111111111", "positions_angstrom": [[0.96, 0.655, 10.446], [7.977, 2.748, 7.114], [0.426, 9.484, 7.697], [3.238, 1.47, 10.72], [2.584, 2.646, 5.987], [4.185, 0.449, 6.448], [9.515, 9.741, 5.51], [1.864, 5.525, 10.292], [2.039, 4.202, 8.013], [7.746, 1.691, 8.31], [10.144, 10.269, 12.453], [6.371, 1.012, 7.853], [2.378, 0.624, 9.666], [0.568, 9.525, 6.07], [2.028, 0.51, 13.033], [5.203, 4.67, 9.634], [2.516, 5.172, 11.77], [9.56, 9.828, 8.484], [5.565, 10.445, 10.536], [1.297, 8.131, 5.573], [8.242, 6.146, 10.496], [3.073, 9.666, 9.738], [8.597, 4.931, 5.873], [8.532, 8.264, 12.095], [7.391, 1.987, 9.874], [0.879, 3.442, 13.485], [0.085, 3.268, 6.485], [8.593, 5.929, 13.163], [5.408, 5.258, 11.109], [8.351, 9.051, 7.729], [9.152, 0.88, 8.314], [5.559, 10.349, 7.106], [3.361, 3.774, 11.82], [10.21, 3.834, 14.53], [2.138, 6.81, 7.748], [0.34, 2.396, 12.362], [9.426, 9.43, 10.031], [5.604, 2.124, 11.832], [1.337, 4.844, 12.831], [9.245, 4.48, 8.457], [2.243, 1.184, 8.139], [7.773, 6.522, 7.824], [7.91, 6.795, 11.977], [4.956, 6.72, 11.63], [9.147, 3.828, 6.948], [1.614, 5.299, 5.69], [4.243, 2.634, 11.095], [8.038, 7.598, 5.487], [1.598, 0.23, 5.737], [6.657, 4.666, 9.084], [1.607, 3.85, 6.495], [4.051, 5.562, 9.007], [10.165, 6.702, 6.853], [6.602, 9.758, 5.966], [6.588, 1.105, 11.006], [1.216, 6.734, 6.413], [1.806, 8.207, 15.625], [4.693, 5.454, 14.454], [4.659, 9.32, 9.837], [2.69, 1.112, 6.57], [8.406, 5.964, 14.776], [3.452, 6.437, 12.198], [8.929, 9.706, 11.556], [4.842, 7.887, 10.526], [0.747, 0.854, 12.05], [8.066, 5.465, 9.004], [4.687, 3.158, 9.628], [7.753, 0.295, 11.767], [8.619, 6.443, 6.451], [5.19, 9.317, 8.338], [2.451, 5.576, 8.761], [8.099, 9.102, 6.117], [4.956, 3.792, 23.581], [3.486, 7.292, 24.968], [2.191, 2.045, 25.343], [0.513, 5.668, 21.719], [4.633, 9.042, 25.394], [0.989, 3.83, 20.093], [6.065, 3.69, 19.833], [7.486, 3.793, 23.391], [4.716, 8.355, 19.066], [6.073, 5.542, 23.871], [0.822, 2.045, 23.868], [3.263, 2.201, 21.135], [5.727, 2.019, 21.754], [4.899, 3.22, 17.002], [0.823, 9.044, 23.866], [9.463, 7.377, 21.219], [-0.616, 2.042, 25.395], [4.399, 0.439, 21.412], [6.733, 7.369, 20.503], [2.192, 9.046, 25.34], [2.19, 5.548, 25.342], [3.486, 0.292, 24.971], [9.84, 3.867, 21.28], [8.464, 2.259, 21.235], [4.526, 3.832, 21.2], [5.533, 0.387, 19.741], [2.843, 6.664, 18.515], [5.834, 5.425, 21.767], [4.85, 7.187, 21.311], [2.236, 7.294, 23.383], [0.405, 1.97, 21.745], [4.631, 5.541, 25.393], [3.394, 4.133, 19.379], [7.44, 5.545, 25.347], [5.329, 9.118, 21.78], [6.94, 1.842, 19.943], [-0.294, 3.794, 23.581], [2.907, 7.973, 20.827], [-0.293, 7.294, 23.58], [-0.616, 9.044, 25.394], [8.737, 7.293, 24.973], [8.064, 0.136, 19.909], [1.838, 9.288, 18.185], [7.108, 5.45, 19.709], [8.814, 7.947, 19.314], [8.526, 7.563, 17.344], [3.485, 3.791, 24.971], [7.486, 0.293, 23.389], [8.642, 9.057, 21.826], [7.442, 2.045, 25.348], [7.488, 7.292, 23.389], [1.57, 1.732, 19.944], [0.598, 8.834, 21.744], [6.074, 2.044, 23.873], [7.553, 5.944, 17.895], [-0.163, 2.048, 18.641], [8.562, 5.529, 21.187], [2.236, 0.294, 23.385], [4.958, 0.294, 23.581], [8.739, 0.292, 24.972], [-0.293, 0.293, 23.577], [0.821, 5.545, 23.867], [1.938, 5.612, 20.151], [4.633, 2.042, 25.398], [6.074, 9.043, 23.871], [6.817, 9.097, 19.451], [4.96, 7.292, 23.58], [8.736, 3.793, 24.975], [7.442, 9.046, 25.346], [9.374, 0.346, 21.44], [2.234, 3.794, 23.387], [-0.617, 5.544, 25.396], [7.946, 4.41, 15.153], [4.7, 7.017, 16.924], [2.048, 2.643, 14.318], [4.304, 7.034, 18.402], [2.344, 4.303, 16.692], [1.152, 9.457, 16.521], [4.549, 8.146, 14.25], [9.542, 3.578, 16.842], [5.071, 6.005, 19.256], [2.567, 1.746, 18.172], [9.483, 6.552, 15.77], [0.328, -0.012, 19.985], [3.391, 5.554, 21.467], [8.994, 4.06, 19.272], [8.612, 1.913, 15.102], [2.716, -0.076, 20.406], [7.121, 6.954, 15.133], [3.347, 3.347, 17.675], [0.66, 7.298, 19.719], [3.795, 0.857, 14.882], [1.541, 8.921, 20.15], [2.431, 1.111, 14.444], [1.341, 0.54, 15.47], [8.997, 3.28, 15.358], [6.339, 7.034, 12.435], [9.961, 9.116, 16.746], [7.855, 2.217, 18.135], [7.045, 8.815, 17.552], [9.194, 2.919, 18.227], [5.251, 6.891, 15.115]]}, "run_times": ["melt and quench of 2 cells with the learned potential PET-MAD, 64 runs (174 atoms): 2,265 to 5,448 s each on 4 vCPUs (AMD EPYC, Intel Xeon).", "r²SCAN relaxation, 127 runs (174 atoms): 117 to 1,138 s each on 16 vCPUs (AMD EPYC, Intel Xeon).", "HSE06 single point, 4 runs (174 atoms): 547 to 857 s each on 16 vCPUs (AMD EPYC)."]}